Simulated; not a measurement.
{"formula": "C44H26", "space_group": "P-1", "property": "band gap under pressure", "method": {"name": "r²SCAN+rVV10, from cells of slightly less and more volume with the shape and atoms relaxed, at 0 K", "program": "dft", "known_error": "In our tests of r²SCAN on nine mostly stiff crystals without moments, the gap's dE/d ln V was on average 1.0 eV from the measured one and its dE/dP 7 meV per GPa, though a soft crystal's error per GPa can be many times that."}, "notes": ["Its molecules, chains or layers are only weakly bound to one another, so the modulus, and any slope per GPa, is rough."], "caution": "The crystal's structure or ground state is in some doubt; see the notes after the results.", "structure": {"cell": {"a": 7.841, "b": 8.61, "c": 10.649, "alpha": 99.08, "beta": 90.6, "gamma": 113.99}, "sites": [["C", "2i", 0.0138, 0.1384, 0.3349], ["C", "2i", 0.0128, 0.4886, 0.7931], ["C", "2i", 0.0359, 0.4139, 0.2852], ["C", "2i", 0.0436, 0.7702, 0.7455], ["C", "2i", 0.067, 0.6952, 0.2398], ["C", "2i", 0.1336, 0.2227, 0.4411], ["C", "2i", 0.1397, 0.5761, 0.9001], ["C", "2i", 0.1626, 0.5015, 0.3951], ["C", "2i", 0.1713, 0.8536, 0.8546], ["C", "2i", 0.189, 0.7791, 0.3448], ["C", "2i", 0.2098, 0.4062, 0.4763], ["C", "2i", 0.2159, 0.7544, 0.9302], ["C", "2i", 0.2405, 0.6853, 0.426], ["C", "2i", 0.2478, 0.1199, 0.0165], ["C", "2i", 0.2623, 0.0431, 0.8935], ["C", "2i", 0.3296, 0.4946, 0.5866], ["C", "2i", 0.3381, 0.2967, 0.0572], ["C", "2i", 0.3612, 0.7676, 0.537], ["C", "2i", 0.3746, 0.1511, 0.8141], ["C", "2i", 0.4043, 0.6734, 0.6166], ["C", "2i", 0.4514, 0.4057, 0.9782], ["C", "2i", 0.469, 0.3275, 0.8561], ["H", "2i", 0.0263, 0.766, 0.1784], ["H", "2i", 0.0407, 1.0012, 0.6897], ["H", "2i", 0.174, 0.1506, 0.5015], ["H", "2i", 0.1618, 0.0395, 0.0805], ["H", "2i", 0.1773, 0.5021, 0.9595], ["H", "2i", 0.2478, 0.9191, 0.3694], ["H", "2i", 0.3161, 0.8197, 1.0129], ["H", "2i", 0.3183, 0.3489, 0.1525], ["H", "2i", 0.3628, 0.4206, 0.6487], ["H", "2i", 0.393, 0.0957, 0.7192], ["H", "2i", 0.4174, 0.9073, 0.5616], ["H", "2i", 0.4397, 0.5964, 0.2076], ["H", "2i", 0.4952, 0.74, 0.7033]], "relaxed_in": "r²SCAN+rVV10", "starting_structure": "a measured one from the Crystallography Open Database"}, "values": {"gap_slope_with_pressure_meV_per_GPa": -155, "gap_slope_with_log_volume_eV": 1.96, "least_direct_gap_slope_with_log_volume_eV": 2.06, "hydrostatic_bulk_modulus_GPa": 12.6}, "ground_state": {"method": "r²SCAN+rVV10", "program": "dft", "energy_above_hull_meV_per_atom": 141, "band_gap_eV": 1.95, "magnetic_order": "none"}, "notes_on_the_results": {"notes": ["With 2% less and more volume (steps of 0.02 in ln V), and the shape and atoms relaxed, the pressure changes by +0.28 and −0.23 GPa, which is a bulk modulus of 12.6 GPa. Each 1% of volume changes a by 0.32%, b by 0.24% and c by 0.48%, and the angles too.", "The r²SCAN+rVV10 gap changes by −41 meV when squeezed and by +38 meV when stretched, so dE/d ln V is 1.96 eV and dE/dP is −155.2 meV per GPa.", "The least direct gap changes by −43 meV when squeezed and by +39 meV when stretched, so its dE/d ln V is 2.06 eV and its dE/dP is −162.8 meV per GPa.", "The remaining notes are on the crystal's structure and ground state.", "In our tests on crystals of molecules, so narrow a gap in r²SCAN+rVV10 was typically 25 to 40% narrower than HSE06's, which may itself be too narrow."]}, "run_times": {"this_property": ["r²SCAN+rVV10 relaxation in a fixed cell, 11 runs (70 atoms, 75 k-points): from 24 s (3 steps) to 2.2 min (6 steps) on 16 vCPUs, summing to 9.9 min.", "r²SCAN+rVV10 single point with band energies, 3 runs (70 atoms, 18 k-points): from 10 s (bands at 38 k-points) to 15 s (bands at 54 k-points) on 16 vCPUs (AMD EPYC), summing to 35 s.", "Together these used 2.8 vCPU-hours."]}}